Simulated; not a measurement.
{"formula": "RuIrGa2", "space_group": "P4/mmm", "property": "Mössbauer parameters", "of": {"nucleus": "99Ru"}, "method": {"name": "r²SCAN", "program": "dft", "known_error": "In our tests its isomer shifts missed 11 measured ones by 0.06 mm/s on average, of a range of 1.9."}, "notes": ["The parameters are for atoms at rest. Velocities are for the γ ray of 89.4 keV. The coupling is eQVzz, for the excited level's tabulated quadrupole moment Q of +231 mb (Stone, IAEA, INDC(NDS)-0833, 2021).", "The isomer shift is against Ru metal, from the density at the nucleus by a straight line that is fitted to the measured shifts of 11 sites. Four of those are complex ions, which we calculated in salts of our own choice. We haven't compared this nucleus's calculated couplings with measured ones.", "Spin–orbit coupling is left out, which can move the gradients at and beside Ir. In our tests it moved some heavy elements' by next to nothing, and Bi's in Bi₂Se₃ by over half."], "structure": {"cell": {"a": 3.005, "c": 6.025}, "sites": [["Ru", "1a", 0, 0, 0], ["Ir", "1b", 0, 0, 0.5], ["Ga", "2h", 0.5, 0.5, 0.2422]], "relaxed_in": "r²SCAN", "starting_structure": "a calculated one from the Open Quantum Materials Database"}, "values": {"sites": {"Ru": {"isomer_shift_mm_per_s": -0.61, "quadrupole_coupling_mm_per_s": 0.19, "Vzz_1e21_V_per_m2": 2.4, "asymmetry": 0, "Vzz_axis": "along c"}}}, "ground_state": {"method": "r²SCAN", "program": "dft", "energy_above_hull_meV_per_atom": 27, "magnetic_order": "none"}, "notes_on_the_results": {"notes": ["By Löwdin's projections, Ru's d orbitals hold 7.59 electrons, and dxy + dx²−y² − (dxz + dyz)/2 − dz² is +0.02, with z along the axis of Vzz. These counts move charge from anions to cations, so they compare only between sites with like neighbours, and to about 0.03 electron. A positive imbalance makes Vzz more positive, but uneven p orbitals, which aren't counted, often outweigh it.", "The remaining notes are on the crystal's structure and ground state.", "The crystal lies 27 meV per atom above another structure of this formula, one from the Materials Project in space group Fm-3m."]}, "run_times": {"this_property": ["r²SCAN single point with electric field gradients (4 atoms, 17,576 k-points): 13 s on 16 vCPUs (AMD EPYC).", "r²SCAN single point with electric field gradients (4 atoms, 7,056 k-points): 48 s on 4 vCPUs (Intel Xeon).", "r²SCAN single point (4 atoms, 3,872 k-points): 29 s on 4 vCPUs (Intel Xeon).", "Together these used 8.6 vCPU-minutes."]}}